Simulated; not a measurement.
{"formula": "PdH6C4O4", "space_group": "P2_1/m", "property": "relaxed structure and formation energy", "method": {"name": "r²SCAN+rVV10", "program": "dft", "known_error": "On molecular and organic crystals with hydrogen in our tests, none with a Hubbard U, it put 14 formation energies 0.1 eV per atom below their measured enthalpies, and made volumes 5% too small, on average. Its competing phases and elements may have used one too. Put on one zero, their energies agreed within 0.13 meV per atom in nine of ten, but about one magnetic run in fifty ended in another state."}, "notes": ["The hull is built from a list of measured and predicted phases of these elements, in the same method. Most of those were relaxed by a learned potential and then loosely by DFT, which in a few left the potential's cell as it was.", "In our tests the cohesive energies of 22 transition metals missed by 0.4 eV per atom on average, and a compound carries its elements' errors in proportion.", "The formation energy leaves out zero-point energy, which matters with so much hydrogen.", "An organic compound can lie far above the hull and still keep, since its bonds change only over high barriers.", "A label such as H1 counts that element's sites, in the structure's order.", "Our list of phases has no other structure of this formula, so none was compared."], "caution": "Some of these results are doubtful; see the notes after them.", "values": {"formation_energy_eV_per_atom": -0.595, "energy_above_hull_meV_per_atom": 184, "cohesive_energy_eV_per_atom": 4.64, "band_gap_eV": 0.89, "gap_is_direct": true, "least_direct_gap_eV": 0.89, "density_g_per_cm3": 2.3, "volume_Å3_per_atom": 10.82, "magnetic_order": "none", "dimensions_of_bonding": 1, "is_polar": false, "nearest_neighbours_Å": {"H–C": 1.09, "C–O": 1.27, "Pd–O": 2.01}, "neighbours": {"Pd": "4 O at 2.01 Å and 2 Pd at 2.89 Å [PdO₄ square]", "H1, H2, H3 and H4": "1 C at 1.09 Å", "C1 and C3": "2 O at 1.27 Å (127° apart) and 1 C at 1.50 Å", "C2 and C4": "3 H at 1.09 Å and 1 C at 1.50 Å", "O1 and O2": "1 C at 1.27 Å and 1 Pd at 2.01 Å (C–O–Pd 125°)"}, "lowest_mixture_of_other_formulas": [{"formula": "H2O", "space_group": "R-3", "share_of_atoms": 0.6, "formation_energy_eV_per_atom": -1.067, "structure_is_from": "the Materials Project"}, {"formula": "C", "share_of_atoms": 0.233}, {"formula": "CO2", "space_group": "Pa-3", "share_of_atoms": 0.1, "formation_energy_eV_per_atom": -1.384, "structure_is_from": "the Materials Project"}, {"formula": "Pd", "share_of_atoms": 0.067}], "energy_above_that_mixture_meV_per_atom": 184}, "measured": ["Measured at 293 K: a = 7.447 Å, b = 5.838 Å, c = 7.990 Å and β = 93.46° (Kirik et al., Acta Crystallographica C, 2004; COD 2014232). The relaxed volume is 6.4% smaller. In the measured cell, the relaxed fractional coordinates put every atom but H within 0.20 Å of its measured place, and every H within 0.48 Å. A measured place of H is often rough, above all where it was found with X-rays, which hardly see H and put it too near the atom that it is bonded to. One C atom's nearest C in the measured crystal lies at 1.41 Å, and in the relaxed one those two lie 1.50 Å apart. Either the calculation or the measurement may be at fault, since published coordinates are often much less sure than the cell.", "Measured: volume 11.56 Å³/atom (293 K, diffraction)."], "structure": {"cell": {"a": 7.353, "b": 5.775, "c": 7.705, "beta": 97.21}, "sites": [["Pd", "2a", 0, 0, 0], ["H", "2e", 0.3534, 0.25, 0.5805], ["H", "2e", 0.543, 0.25, 0.3552], ["H", "4f", 0.1707, 0.0954, 0.46], ["H", "4f", 0.3989, 0.5965, 0.8287], ["C", "2e", 0.1132, 0.25, 0.7005], ["C", "2e", 0.2057, 0.25, 0.5377], ["C", "2e", 0.3344, 0.25, 0.1377], ["C", "2e", 0.5327, 0.25, 0.2124], ["O", "4f", 0.0814, 0.0539, 0.7634], ["O", "4f", 0.2595, 0.0538, 0.1099]], "relaxed_in": "r²SCAN+rVV10", "before_relaxation": {"source": "a measured one from the Crystallography Open Database", "space_group": "P2_1/m", "cell": {"a": 7.447, "b": 5.838, "c": 7.99, "beta": 93.46}, "sites": [["Pd", "2a", 0, 0, 0], ["H", "2e", 0.3094, 0.25, 0.5344], ["H", "2e", 0.5168, 0.25, 0.3263], ["H", "4f", 0.1446, 0.1193, 0.463], ["H", "4f", 0.4158, 0.6156, 0.8256], ["C", "2e", 0.111, 0.25, 0.685], ["C", "2e", 0.182, 0.25, 0.526], ["C", "2e", 0.343, 0.25, 0.134], ["C", "2e", 0.524, 0.25, 0.208], ["O", "4f", 0.084, 0.069, 0.77], ["O", "4f", 0.255, 0.059, 0.102]]}}, "notes_on_the_results": {"notes": ["DFT reaches this structure both by itself and after a learned potential has taken the relaxation's first steps. No distortion of lower symmetry was looked for, except any that an order of spins or orbitals brings, so the crystal may be unstable against one.", "Its volume ends 6% smaller than in the measured structure from which it began. The calculation leaves out thermal and zero-point expansion.", "The strongest bonds, judged by their lengths, form chains, and the shortest contact between those is H–H at 2.36 Å. Between atoms other than H it is C–O at 3.32 Å.", "The formation energy is relative to fcc Pd (ferromagnetic in r²SCAN+rVV10, unlike the real metal; the moments lower it by about 10 meV per atom), H₂ molecules, graphite and O₂ molecules.", "No moments survive from a start with parallel spins.", "The band gap is direct, at the zone-boundary point k = (0, 0, 0.5). The valence bands are as high at Γ, to within 0.01 eV. Here k is in the reciprocal axes of the conventional cell.", "In our tests on compounds of Rh, Ir, Pd, Pt or Au with oxygen or a halogen, so narrow a gap in r²SCAN+rVV10 was typically 45 to 65% narrower than HSE06's, which may itself be too wide."]}, "run_times": {"relaxation_and_ground_state": ["r²SCAN+rVV10 single point, 4 runs (30 atoms): from 11 s (32 k-points, spin-polarised) to 12 s (128 k-points) on 16 vCPUs (AMD EPYC), summing to 46 s.", "r²SCAN+rVV10 relaxation, 4 runs (30 atoms): from 9 s (54 k-points, 2 steps) to 20 s (32 k-points, 11 steps) on 16 vCPUs (AMD EPYC), summing to 59 s.", "r²SCAN+rVV10 single point with band energies, 2 runs (30 atoms, 72 k-points): 11 s (bands at 28 k-points) and 17 s (bands at 127 k-points) on 16 vCPUs (AMD EPYC).", "Together these used 35 vCPU-minutes."]}}